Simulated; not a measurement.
{"formula": "CaCuP2O7", "space_group": "P2_1/c", "property": "the electronic and static permittivities, Born charges and optical vibrations at Γ", "method": {"name": "the dielectric response, starting from the crystal as relaxed in HSE06", "program": "our DFT code", "run_in": "HSE06", "as_run": ["Our DFT code calculated the response to a field and the vibrations at Γ by perturbation theory in HSE06, for the relaxed crystal, in its magnetic order. The force constants come from a coarser k-mesh than usual, on which soft polar vibrations come out too soft."], "by_quantity": ["birefringence: HSE06, of the electrons alone, at long wavelengths; in size", "refractive index: HSE06, of the electrons alone, at long wavelengths"], "in_general": "Perturbation theory gives the electronic permittivity and, except in most magnets, the Born charges. Where it can't take the ground state's functional, another stands in. Harmonic vibrations give the ions' part. Against measurements, r²SCAN's electronic permittivity was typically 5% off (HSE06's 2%), at worst 31% high or 66% low, and the top frequency 3%. Across 120 crystals, r²SCAN's static permittivity was typically 4% off below 20, and 21% above. Our DFT code gives the electrons' response and force constants. A repeat uses VASP. Our own scripts take slopes where runs give only forces or Berry phases, impose symmetry and sum rules, find the modes, and apply Gonze and Lee's formulas."}, "notes": ["Our DFT code calculated the response to a field and the vibrations at Γ by perturbation theory in HSE06, for the relaxed crystal, in its magnetic order. The force constants come from a coarser k-mesh than usual, on which soft polar vibrations come out too soft."], "structure": {"cell": {"a": 5.246, "b": 8.079, "c": 13.345, "beta": 111.09}, "sites": [["Ca", "4e", 0.0168, 0.1819, 0.2276], ["Cu", "4e", 0.3158, 0.6405, 0.6104], ["P", "4e", 0.3258, 0.2031, 0.0168], ["P", "4e", 0.4163, 0.0274, 0.6673], ["O", "4e", 0.1134, 0.1927, 0.9059], ["O", "4e", 0.1871, 0.0434, 0.7101], ["O", "4e", 0.2509, 0.1016, 0.0995], ["O", "4e", 0.3164, 0.1066, 0.5507], ["O", "4e", 0.326, 0.6203, 0.7638], ["O", "4e", 0.3799, 0.6664, 0.4735], ["O", "4e", 0.4975, 0.6491, 0.1558]], "relaxed_in": "HSE06", "starting_structure": "a measured one from the Crystallography Open Database"}, "values": {"electronic_permittivity": 2.79, "static_permittivity": 7.8, "refractive_index": 1.671, "birefringence": 0.058, "lowest_optical_vibration_at_Γ_in_cm⁻¹": 76, "highest_vibration_at_Γ_without_the_longitudinal_shift_in_cm⁻¹": 1216, "highest_vibration_at_Γ_with_the_longitudinal_shift_in_cm⁻¹": 1228}, "notes_on_the_results": {"notes": ["Electronic permittivity ε∞, with the ions held: 2.86 along b, and from 2.67 to 2.85 in the plane of a and c, with a mean of 2.79. Well below the gap and above the vibrations, the mean gives a refractive index of 1.671, and the birefringence is 0.058.", "Born charges in e, as means over directions, with their range over an element's sites: Ca +2.54, Cu +2.16, P +3.59 to +3.62, O −1.80 to −1.63.", "Static permittivity, with the ions free and the cell held: 7.80 along b, and from 7.23 to 8.37 in the plane of a and c, with a mean of 7.80. Of the 5.01 that the ions add to the mean, 0.73 comes from the vibration at 173 cm⁻¹ (kinetic energy 43% Ca, 36% O and 14% Cu) and 0.49 from that at 178 cm⁻¹ (31% O, 31% Ca, 28% Cu and 10% P). The lowest vibration that adds 0.1 or more is at 113 cm⁻¹ (45% Ca, 37% O and 12% Cu), and adds 0.10. The polar vibrations' mean frequency, weighted by what each adds and taken over inverse squares, is 198 cm⁻¹.", "Optical vibrations at Γ, without the longitudinal shift, run from 76 to 1216 cm⁻¹, and number 129. The lowest one's kinetic energy is 39% O, 23% Cu, 22% Ca and 16% P, and the highest one's 57% O and 43% P. With the field that a long polar wave brings, the highest frequency in any direction is 1228 cm⁻¹."]}, "run_times": {"this_calculation": ["Our DFT code, HSE06 DFPT Γ-point phonons with their ground state (44 atoms, 8 k-points, spin-polarised): 7.1 h on 32 vCPUs (AMD EPYC).", "Our DFT code, HSE06 single point (44 atoms, 12 k-points, spin-polarised): 1.8 min on 16 vCPUs (Intel Xeon).", "Our DFT code, HSE06 DFPT permittivity and Born charges with their ground state (44 atoms, 12 k-points, spin-polarised): 38 min on 32 vCPUs (AMD EPYC).", "Together these used 249 vCPU-hours."]}}